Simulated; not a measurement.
{"formula": "RbLi6OsO6", "space_group": "R-3m", "property": "refractive index and optical absorption", "method": {"name": "r²SCAN by independent particles, moved to HSE06's gap, without excitons, local fields, phonons or spin–orbit coupling", "program": "dft", "known_error": "We have no test on magnets, and in our tests on 54 other crystals with direct gaps over 1.2 eV, it missed the refractive index measured below the gap by 3% on average."}, "notes": ["In a magnet one shift for all transitions is crude, and those within an ion's own shell, which colour many such crystals, are missing. If p, d or f levels of Os form a band edge, spin–orbit coupling mixes them, which can brighten a weak or forbidden transition, though not one that parity forbids.", "Spin–orbit coupling, which is left out, may change the gap and this spectrum.", "The onsets share the error of HSE06's gap. In our one test on a magnet of a 4d or 5d metal HSE06's gap was about 2 eV wider than the measured one, and in 44 magnetic insulators of 3d metals it missed by 0.7 eV on average.", "The remaining notes are on the crystal's structure and ground state.", "With spin–orbit coupling a gap in r²SCAN is usually too narrow, so it needn't be nearer the real one than the gap without.", "The magnetic orders were compared without spin–orbit coupling, which is strong on Os, and can change which is lowest.", "r²SCAN can choose the wrong magnetic order, or give one to a crystal that really has none."], "caution": "The crystal's structure or ground state is in some doubt; see the notes after the results.", "values": {"refractive_index_at_long_wavelengths": 1.92, "electronic_permittivity": 3.68, "refractive_index_at_589_nm": 1.97, "refractive_index_at_589_nm_by_polarisation": {"across c": 1.99, "along c": 1.94}, "birefringence_at_long_wavelengths": 0.044, "birefringence_at_589_nm": 0.051, "abbe_number": 19, "onset_of_direct_absorption_at_1_per_μm_eV": 3.26, "onset_above_band_gap_eV": 0.03, "onset_of_direct_absorption_at_10_per_μm_eV": 3.3, "direct_absorption_at_589_nm_per_μm": 0, "efficiency_of_an_ideal_solar_cell_0.5_μm_thick_by_direct_absorption_percent": 1.3}, "structure": {"cell": {"a": 8.208, "c": 7.168}, "sites": [["Rb", "3a", 0, 0, 0], ["Li", "18g", 0.3401, 0, 0.5], ["Os", "3b", 0, 0, 0.5], ["O", "18h", 0.1175, 0.8825, 0.6534]], "relaxed_in": "r²SCAN", "starting_structure": "a calculated one, made by putting other elements into a structure from the Materials Project or the Crystallography Open Database and relaxing it with the learned potential PET-OMat"}, "ground_state": {"method": "r²SCAN", "program": "dft", "energy_above_hull_meV_per_atom": 0, "magnetic_order": "antiferromagnetic"}, "notes_on_the_results": {"notes": ["Every transition is moved up by 1.31 eV, which makes the least direct gap 3.23 eV, as in HSE06. That is also its band gap.", "The transition across r²SCAN's least direct gap is forbidden or nearly so: its Kane energy 2|p|²/m is under 0.01 eV. The first transition at that point whose mean Kane energy is 1 eV or more lies 2.68 eV higher. But absorption is strong just above that gap, so the transition across the least direct gap doesn't describe the edge.", "The polarisations' onsets lie close together: their spread, from where one reaches 1 per μm to where all do, is 0.02 eV.", "Up to 10 eV, the mean ε₂, smoothed by 0.1 eV, has peaks of 1.6 at 3.4 eV, 5.7 at 5.4 eV, 0.98 at 6.7 eV and 4.4 at 8.2 eV.", "The remaining notes are on the crystal's structure and ground state.", "Without a U, the gap in r²SCAN of a compound with moments on an open d shell can be several times too narrow."]}, "run_times": {"this_property": ["HSE06 single point with band energies (28 atoms, 3×3×3 k-mesh, bands at 4 k-points, spin-polarised): 47 s on 16 vCPUs (Intel Xeon).", "r²SCAN single point with independent-particle optics (28 atoms, 175 k-points, 157 bands, k·p interpolation between the k-points, spin-polarised): 66 s on 16 vCPUs (Intel Xeon).", "r²SCAN single point with independent-particle optics (28 atoms, 175 k-points, 1 k-point for the optics, 47 empty bands, spin-polarised): 18 s on 16 vCPUs (Intel Xeon).", "Together these used 35 vCPU-minutes."]}}